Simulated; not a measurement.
{"material": "amorphous Ge₃₃As₂₅Te₄₂", "family": "selector and phase-change alloys", "design": {"base": "Te", "second": "As", "second_percent": 25, "third": "Ge", "third_percent": 33, "fourth": null, "fourth_percent": 0}, "nominal_atomic_percent": {"As": 25.0, "Ge": 33.0, "Te": 42.0}, "method": "One cell of this glass, which learned potentials quenched from the melt and DFT then relaxed. One cell's values scatter about the glass's. The melts were cooled under a load, which was chosen to bring six trial glasses near their measured densities. So fast a quench leaves more disorder than a real glass has, and the composition may really crystallise or unmix. VASP then calculated the cells in r²SCAN+rVV10 at one k-point, without spin. A cell counts as relaxed if no force is over 0.15 eV/Å. A learned potential proposes how the ions follow a strain or a field, and directions in which it slides are pinned. That can leave one cell's modulus a fifth too high. The moduli are Voigt's averages, an upper bound. Neighbours are counted within 0.4 Å of the sum of their covalent radii but not across four-membered rings, and their means are over the atoms. The mean bond length averages each kind of bond's median. The formation energy is from the elements' crystals and molecules, whose runs had their own cutoff and k-meshes, with no correction. The electrons' responses are plain r²SCAN's. The spectrum is of independent electrons on a finer mesh, with the empty bands raised by HSE06's shift. Tauc's line is fitted where α is 100,000 to 400,000 per cm. The index is at 1550 nm, from that spectrum alone. The index leaves out the defects' absorption, below the Tauc gap or under 0.25 eV in r²SCAN. A nearly gapless cell's index can be a fifth from the others'.", "check_against_measurements": {"summary": "Against measurements on chalcogenide films and glasses, this method's mean error, and its root-mean-square error in a change, were: density 3% low and 4% (32 cases, and 1 with no value); Young's modulus 14% low and 20% (32 cases); index 7% high and 11% (18 cases); dielectric constant κ 4% high and 24% (8 cases, and 2 with no value); Tauc gap 22% low and 29% (27 cases). Over amorphous materials of all sorts, they were 1% high and 2% for 50 bond lengths, and 1% high and 13% for 53 coordination numbers. Between like materials the Tauc gap did no better than predicting no change. There were too few cases to judge dielectric constant κ. No formation energy or thermal conductivity was compared.", "properties": {"density": {"bar": "met", "least_change_taken_as_resolved": "10%"}, "Young's modulus": {"bar": "missed, with an error in a change of 20%, against a bar of 13% and 44% for predicting no change", "least_change_taken_as_resolved": "22%"}, "refractive index": {"bar": "missed, with an error in a change of 11%, against a bar of 3.5% and 22% for predicting no change", "least_change_taken_as_resolved": "13%"}, "mean bond length": {"bar": "missed, with an error in a change of 2.7% among films, against a bar of 2% and 22% for predicting no change", "least_change_taken_as_resolved": "4%"}, "mean coordination number": {"bar": "missed, with an error in a change of 13% (15% among films), against a bar of 10% and 69% for predicting no change", "least_change_taken_as_resolved": "17%"}}, "failed": {"Tauc gap, between like materials": "an error in a change of 29%, against a bar of 9% and 24% for predicting no change"}}, "atoms_in_the_cell": {"As": 24, "Ge": 32, "Te": 41}, "density_g_per_cm3": 5.255, "youngs_modulus_gpa": 26.072, "mean_coordination": 2.928, "mean_bond_length_angstrom": 2.589, "formation_energy_ev_per_atom": 0.066, "static_dielectric_constant": 19.26, "refractive_index": 4.248, "tauc_gap_ev": 0.564, "bulk_modulus_gpa": 22.424, "shear_modulus_gpa": 9.98, "electronic_dielectric_constant": 14.397, "hse06_gap_between_levels_at_gamma_ev": 0.633, "failures": [], "structure_from_the_learned_potential": {"cubic_cell_side_angstrom": 14.388, "positions_angstrom": {"As": [[5.85, 0.482, 3.051], [9.525, 2.598, 10.257], [0.648, 9.896, 1.847], [4.879, 3.035, 8.826], [5.017, 1.501, 10.762], [11.51, 10.013, 13.942], [9.445, 3.632, 7.03], [6.969, 2.508, 3.881], [3.643, 12.856, 9.25], [8.74, 2.879, 2.207], [11.627, 1.434, 9.407], [0.645, 3.902, 13.894], [4.476, 1.779, 6.715], [10.055, 3.079, 12.667], [7.645, 13.535, 1.956], [1.763, 13.524, 1.887], [9.937, 4.812, 9.16], [11.303, 8.825, 1.703], [10.639, 12.043, 3.363], [2.68, 0.579, 0.096], [2.862, 0.244, 10.857], [13.848, 1.923, 2.322], [9.341, 10.105, 2.542], [9.587, 0.654, 1.617]], "Ge": [[4.742, 10.525, 5.209], [0.967, 7.655, 0.93], [9.042, 0.971, 13.616], [12.009, 11.314, 5.285], [10.618, 6.711, 0.463], [4.999, 1.081, 0.813], [13.554, 2.514, 10.492], [13.703, 10.956, 0.089], [1.268, 1.59, 9.47], [3.133, 14.107, 7.213], [14.367, 1.802, 4.825], [11.717, 2.688, 7.228], [0.76, 7.749, 7.989], [3.946, 7.936, 2.654], [0.298, 8.7, 11.481], [0.536, 9.888, 5.209], [13.443, 11.116, 8.862], [9.802, 11.826, 14.343], [2.567, 11.271, 1.137], [1.518, 5.127, 10.446], [10.668, 3.276, 3.662], [5.412, 8.033, 6.361], [7.242, 11.045, 5.544], [5.841, 14.004, 9.362], [1.62, 2.487, 1.292], [8.296, 7.998, 10.43], [5.289, 3.99, 2.796], [8.53, 5.044, 12.892], [7.682, 5.846, 9.437], [7.489, 10.843, 8.031], [0.703, 10.919, 12.448], [1.95, 8.009, 4.208]], "Te": [[13.828, 7.056, 13.303], [9.479, 9.184, 8.462], [13.685, 1.796, 12.979], [2.412, 7.597, 10.219], [13.34, 5.094, 10.134], [6.519, 5.679, 7.166], [2.35, 3.739, 8.297], [0.54, 0.071, 7.511], [3.398, 6.99, 0.315], [2.886, 6.861, 6.359], [5.867, 6.43, 3.642], [6.694, 0.503, 7.074], [8.703, 8.976, 4.854], [11.676, 1.102, 5.061], [10.069, 5.318, 5.142], [3.222, 11.197, 12.98], [2.889, 3.212, 3.48], [6.599, 14.123, 13.584], [12.617, 8.838, 9.909], [7.753, 10.1, 14.049], [5.183, 9.675, 8.532], [0.235, 6.384, 3.103], [10.195, 6.956, 11.983], [12.552, 8.776, 5.45], [14.136, 12.708, 10.837], [8.668, 13.16, 4.695], [8.026, 6.197, 0.779], [5.49, 3.566, 0.242], [4.838, 10.439, 2.35], [6.497, 9.334, 11.722], [14.305, 12.342, 4.572], [6.397, 4.789, 11.41], [11.484, 12.378, 7.621], [13.746, 4.064, 6.254], [2.776, 3.994, 12.391], [12.33, 4.024, 1.771], [7.973, 12.656, 9.886], [13.706, 13.428, 0.798], [1.4, 10.379, 7.707], [10.475, 13.562, 12.418], [3.449, 12.876, 4.978]]}}, "structure_relaxed_by_dft": {"cubic_cell_side_angstrom": 14.351, "positions_angstrom": {"As": [[5.799, 0.496, 2.942], [9.438, 2.598, 10.186], [0.586, 9.85, 1.956], [4.741, 3.057, 8.44], [4.915, 1.713, 10.519], [11.559, 9.938, 13.865], [9.296, 3.534, 7.04], [6.999, 2.47, 3.796], [3.567, 12.854, 9.373], [8.694, 2.782, 2.033], [11.508, 1.369, 9.328], [0.563, 3.759, 13.782], [4.229, 1.593, 6.501], [9.963, 3.001, 12.613], [7.566, 13.39, 2.052], [1.773, 13.552, 2.038], [9.995, 4.783, 9.1], [11.317, 8.781, 1.723], [10.649, 11.958, 3.138], [2.658, 0.5, 0.114], [2.81, 0.414, 10.835], [13.8, 1.974, 2.306], [9.273, 9.954, 2.577], [9.482, 0.515, 1.493]], "Ge": [[4.704, 10.491, 5.244], [0.869, 7.583, 1.084], [8.917, 0.84, 13.44], [11.871, 11.385, 5.24], [10.605, 6.639, 0.573], [5.049, 1.038, 0.628], [13.419, 2.463, 10.446], [13.711, 10.948, 0.135], [1.133, 1.543, 9.396], [2.934, 13.932, 7.257], [14.325, 1.863, 4.783], [11.589, 2.645, 7.135], [0.863, 7.646, 8.11], [3.896, 7.903, 2.703], [0.463, 8.552, 11.653], [0.605, 9.855, 5.388], [13.458, 11.095, 8.662], [9.952, 11.836, 14.284], [2.539, 11.246, 1.344], [1.537, 5.018, 10.416], [10.628, 3.311, 3.498], [5.55, 8.081, 6.317], [7.292, 11.013, 5.554], [5.725, 14.061, 9.29], [1.615, 2.438, 1.282], [8.491, 8.157, 10.488], [5.322, 4.008, 2.714], [8.481, 5.006, 12.873], [7.848, 6.034, 9.405], [7.563, 10.916, 8.068], [0.833, 10.835, 12.529], [1.957, 7.946, 4.369]], "Te": [[13.714, 6.942, 13.434], [9.776, 9.68, 8.809], [13.565, 1.642, 12.921], [2.589, 7.44, 10.298], [13.293, 5.064, 10.131], [6.73, 5.79, 7.129], [2.183, 3.692, 8.161], [0.339, 14.28, 7.508], [3.292, 6.975, 0.371], [3.127, 6.786, 6.412], [5.892, 6.469, 3.595], [6.463, 0.359, 6.889], [8.922, 8.987, 5.027], [11.613, 1.144, 4.904], [9.678, 5.198, 5.074], [3.318, 11.214, 13.195], [2.848, 3.52, 3.332], [6.459, 14.162, 13.117], [12.942, 8.679, 9.903], [7.776, 10.25, 14.011], [5.348, 9.572, 8.582], [0.111, 6.384, 3.302], [10.257, 6.885, 12.049], [12.513, 8.868, 5.604], [14.316, 12.526, 10.801], [8.718, 13.12, 4.529], [8.007, 6.125, 0.84], [5.523, 3.558, 0.158], [4.866, 10.39, 2.454], [6.525, 9.292, 11.751], [14.298, 12.31, 4.728], [6.404, 4.972, 11.291], [10.774, 12.692, 7.147], [13.574, 4.109, 6.283], [2.73, 3.753, 12.329], [12.293, 4.213, 1.612], [7.876, 12.757, 9.904], [13.648, 13.406, 0.994], [1.638, 10.219, 7.793], [10.593, 13.513, 12.297], [3.404, 12.818, 4.964]]}}, "run_times": ["melt and quench on a learned NEP in LAMMPS, and an anneal on PET-MAD-S 1.6, 6 runs (97 to 103 atoms): 1,093 to 1,542 s each on 4 vCPUs (AMD EPYC).", "r²SCAN+rVV10 relaxation in VASP, 6 runs (97 to 103 atoms): 442 to 1,950 s each on 16 vCPUs (AMD EPYC, Intel Xeon).", "r²SCAN response to a field in VASP, 4 runs (97 to 103 atoms): 1,663 to 4,303 s each on 16 vCPUs (AMD EPYC, Intel Xeon).", "r²SCAN+rVV10 force constants in VASP, 4 runs (97 to 103 atoms): 444 to 889 s each on 16 vCPUs (AMD EPYC).", "r²SCAN+rVV10 elastic constants in VASP, 6 runs (97 to 103 atoms): 883 to 1,340 s each on 16 vCPUs (AMD EPYC).", "HSE06 levels in VASP, 4 runs (97 to 103 atoms): 172 to 274 s each on 16 vCPUs (AMD EPYC, Intel Xeon).", "r²SCAN optical spectrum in VASP, 4 runs (97 to 103 atoms): 497 to 1,051 s each on 16 vCPUs (AMD EPYC)."]}